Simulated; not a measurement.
{"formula": "LiBO2", "space_group": "P2_1/c", "property": "relaxed structure and ground state", "method": {"name": "vdW-DF-cx", "program": "VASP 6.6.1", "in_general": "The crystal is relaxed with density functional theory in VASP, a plane-wave PAW code, using vdW-DF-cx, a nonlocal van der Waals functional, with spin. DFT starts from a learned potential's guess (PET-MAD or PET-OMat) where that lies near the starting structure, and from the starting structure too where the guess goes far. A few collinear magnetic orders are tried wherever a moment survives, and the relaxation keeps the starting symmetry unless such an order lowers it. All this is at 0 K, for perfectly ordered crystals, without zero-point energy, spin–orbit coupling or a Hubbard U. VASP gives the energies, forces and stresses, and our own optimiser moves the atoms and the cell, with the stress corrected for the finite cutoff."}, "values": {"volume_Å3_per_atom": 9.3, "density_g_per_cm3": 2.22, "formation_energy_eV_per_atom": -2.434, "band_gap_eV": 5.71, "least_direct_gap_eV": 5.71, "magnetic_order": "none"}, "structure": {"cell": {"a": 5.922, "b": 4.382, "c": 6.386, "beta": 116.15}, "sites": [["Li", "4e", 0.0684, 0.2142, 0.1585], ["B", "4e", 0.3763, 0.6762, 0.2289], ["O", "4e", 0.1474, 0.7245, 0.6867], ["O", "4e", 0.4156, 0.1442, 0.741]], "relaxed_in": "vdW-DF-cx", "starting_structure": "a measured one from the Crystallography Open Database", "before_relaxation": {"space_group": "P2_1/c", "cell": {"a": 5.838, "b": 4.348, "c": 6.449, "beta": 115.12}, "sites": [["Li", "4e", 0.0678, 0.2131, 0.1563], ["B", "4e", 0.3767, 0.6735, 0.228], ["O", "4e", 0.1452, 0.7259, 0.6831], ["O", "4e", 0.4154, 0.145, 0.7408]]}}, "measured": ["Measured at an unlisted temperature: a = 5.838 Å, b = 4.348 Å, c = 6.449 Å and β = 115.12° (Zachariasen, Acta Crystallographica 17, 749, 1964; COD 2310701). The relaxed volume is 0.4% larger. In the measured cell, the relaxed fractional coordinates put every atom within 0.03 Å of its measured place."], "notes_on_the_results": {"notes": ["Relaxed LiBO₂: space group P2_1/c, 16 atoms in the primitive cell, 9.30 Å³ per atom, 2.22 g/cm³", "Neighbours: Li has 5 O (4 at 1.95 to 2.00 and 1 at 2.50 Å). B has 3 O (1 at 1.33, 1 at 1.40 and 1 at 1.42 Å). O1 has 1 B at 1.33 Å and 4 Li (3 at 1.95 to 2.00 and 1 at 2.50 Å). O2 has 2 B at 1.40 and 1.42 Å (132° apart) and 1 Li at 1.98 Å. The shortest Li–Li distance is 2.61 Å and Li–B 2.63 Å.", "Formation energy: −2.434 eV per atom, from bcc Li (space group Im-3m), α-rhombohedral B (space group R-3m) and O₂ molecules.", "Magnetism: no moments survive from a start with parallel spins.", "Band gap (vdW-DF-cx): 5.71 eV, direct, at Γ."]}, "run_times": {"this_calculation": ["VASP, vdW-DF-cx single point, 2 runs (16 atoms): 33 s (36 k-points, spin-polarised, light settings) and 47 s (144 k-points) on 32 vCPUs (AMD EPYC).", "The learned potential PET-OMat, finite-difference Hessian to precondition DFT's relaxation (16 atoms): 10 s on 4 vCPUs (Intel Xeon).", "VASP, vdW-DF-cx relaxation (16 atoms, 36 k-points, 5 steps): 91 s on 32 vCPUs (AMD EPYC).", "VASP, vdW-DF-cx single point with band energies (16 atoms, 72 k-points, bands at 133 k-points): 61 s on 32 vCPUs (AMD EPYC).", "Together these used 2.1 vCPU-hours."]}}